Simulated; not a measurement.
{"formula": "V2P3O10", "space_group": "P2_1/m", "property": "electric field gradients and quadrupole couplings", "method": {"name": "r²SCAN+U (U = 1 eV on V)", "program": "dft", "known_error": "In our tests on 74 crystals, none a known magnet or with a U, 83 quadrupole couplings lay typically 10% from the measured ones, but small ones can be far off, and in four salts with nearly degenerate d orbitals Fe's Mössbauer splittings were mostly 1.6 to 3 times too large."}, "notes": ["The gradients are for atoms at rest. Vzz is the tensor's principal value of largest size. A coupling is the size of eQVzz/h, for the isotope's tabulated quadrupole moment Q (Stone, IAEA, INDC(NDS)-0833, 2021). A site's number counts its element's sites in the structure's order.", "The gradients are those of the magnetic state, whose order, uneven filling of the orbitals or slight distortion can give a site a gradient or an asymmetry that the structure's symmetry forbids. Where it makes a site's atoms differ, the largest is given. An NQR line leaves out the hyperfine field of that order, which would split it.", "The remaining notes are on the crystal's structure and ground state.", "In our tests on oxides, the gap in r²SCAN with a U missed measured ones by 0.5 eV on average, and was about as often too wide as too narrow.", "r²SCAN+U can choose the wrong magnetic order, or give one to a crystal that really has none."], "caution": "The crystal's structure or ground state is in some doubt; see the notes after the results.", "structure": {"cell": {"a": 4.748, "b": 8.324, "c": 8.94, "beta": 98.43}, "sites": [["V", "4f", 0.0391, 0.0777, 0.3356], ["P", "2e", 0.3293, 0.25, 0.8136], ["P", "2e", 0.4628, 0.25, 0.1483], ["P", "2e", 0.606, 0.25, 0.5447], ["O", "2e", 0.299, 0.25, 0.4614], ["O", "2e", 0.5099, 0.25, 0.9748], ["O", "2e", 0.5917, 0.25, 0.7188], ["O", "2e", 0.7781, 0.25, 0.2277], ["O", "4f", 0.1664, 0.0981, 0.7841], ["O", "4f", 0.2334, 0.5976, 0.4876], ["O", "4f", 0.3142, 0.0972, 0.1811]], "relaxed_in": "r²SCAN+U (U = 1 eV on V)", "starting_structure": "a calculated one from the Materials Project"}, "values": {"sites": {"V": {"Vzz_1e21_V_per_m2": -5.57, "asymmetry": 0.32, "Vzz_axis": "towards a neighbouring O", "isotope": "51V", "quadrupole_coupling_size_MHz": 7.01, "highest_NQR_line_MHz": 1.49}, "P1": {"Vzz_1e21_V_per_m2": -5.96, "asymmetry": 0.62}, "P2": {"Vzz_1e21_V_per_m2": 5.15, "asymmetry": 0.78}, "P3": {"Vzz_1e21_V_per_m2": 3.59, "asymmetry": 0.12}, "O1": {"Vzz_1e21_V_per_m2": 10.2, "asymmetry": 0.41, "isotope": "17O", "quadrupole_coupling_size_MHz": 6.32, "highest_NQR_line_MHz": 1.84}, "O2": {"Vzz_1e21_V_per_m2": 14.3, "asymmetry": 0.37, "isotope": "17O", "quadrupole_coupling_size_MHz": 8.83, "highest_NQR_line_MHz": 2.58}, "O3": {"Vzz_1e21_V_per_m2": 13.8, "asymmetry": 0.39, "isotope": "17O", "quadrupole_coupling_size_MHz": 8.52, "highest_NQR_line_MHz": 2.49}, "O4": {"Vzz_1e21_V_per_m2": 10.3, "asymmetry": 0.56, "isotope": "17O", "quadrupole_coupling_size_MHz": 6.37, "highest_NQR_line_MHz": 1.81}, "O5": {"Vzz_1e21_V_per_m2": 9.93, "asymmetry": 0.21, "isotope": "17O", "quadrupole_coupling_size_MHz": 6.15, "highest_NQR_line_MHz": 1.83}, "O6": {"Vzz_1e21_V_per_m2": 9.56, "asymmetry": 0.49, "isotope": "17O", "quadrupole_coupling_size_MHz": 5.92, "highest_NQR_line_MHz": 1.7}, "O7": {"Vzz_1e21_V_per_m2": 9.03, "asymmetry": 0.24, "isotope": "17O", "quadrupole_coupling_size_MHz": 5.59, "highest_NQR_line_MHz": 1.66}}}, "ground_state": {"method": "r²SCAN+U", "program": "dft", "energy_above_hull_meV_per_atom": 17, "magnetic_order": "antiferromagnetic"}, "notes_on_the_results": {"notes": ["By Löwdin's projections, V's d orbitals hold 3.32 electrons, and dxy + dx²−y² − (dxz + dyz)/2 − dz² is −0.39, with z along the axis of Vzz. These counts move charge from anions to cations, so they compare only between sites with like neighbours, and to about 0.03 electron. A positive imbalance makes Vzz more positive, but uneven p orbitals, which aren't counted, often outweigh it.", "The remaining notes are on the crystal's structure and ground state.", "The electrons with a U may settle in several states, and this is the lowest that a search found in this cell."]}, "run_times": {"this_property": ["r²SCAN+U single point with electric field gradients (30 atoms, 120 k-points, spin-polarised): 1.8 min on 16 vCPUs (AMD EPYC).", "r²SCAN+U single point (30 atoms, 120 k-points, spin-polarised): 2.2 min on 16 vCPUs (AMD EPYC).", "Together these used 64 vCPU-minutes."]}}